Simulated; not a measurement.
{"formula": "Ta2Mo2C3", "space_group": "C2/m", "property": "orbital make-up of the electronic states", "method": {"name": "r²SCAN, with Löwdin's projections of the states", "program": "our DFT code", "known_error": "In our tests on 61 crystals, our DFT code and VASP agreed within 0.05 eV on a centre and 1 point on a share nine times in ten, but another choice of orbitals often changes a share by 10 to 60% of itself, and typically moves a centre by 0.1 eV, or by 0.3 for an early metal's d and 0.7 for a metal's p."}, "notes": ["Our DFT code projects the states on free atoms' orbitals, made orthogonal by Löwdin's method, and our own script averages over energy, so counts and shares are approximate.", "A shell's centre is the mean energy of the middle 80% of its filled states, over all its element's atoms, and its marks are the means around their 10% and 90% points. Its count includes its share of the bonds, so a formally empty shell has one too.", "Energies are from the Fermi level, and states are counted down to −17 eV. A shell may have gaps between its marks, so its centre is a mean and needn't be a level. Weight in a distant band can pull a mark far out, and the centre too.", "Densities of states are of both spins, and are converged to about 5%, except beside narrow peaks and in dips. Those at the Fermi level are averaged over about 0.1 eV, so beside a steep edge they take in its tail.", "The rest of the states lies in shells that aren't named, such as most elements' outer s, or in no orbital, as between the atoms. Most metals' empty p shells aren't projected on, so their neighbours' counts and shares take in part of that weight.", "These states are calculated without spin–orbit coupling, which would split Ta 5d."], "values": {"filled_shells": {"Ta 5d": {"electrons_per_atom": 3.7, "centre_eV": null, "lower_mark_eV": null, "upper_mark_eV": -1.3}, "Mo 4d": {"electrons_per_atom": 5.1, "centre_eV": -3.7, "lower_mark_eV": -8.4, "upper_mark_eV": -0.7}, "C 2p": {"electrons_per_atom": 3.3, "centre_eV": -5.43, "lower_mark_eV": -7.4, "upper_mark_eV": -3.0}}, "states_at_the_fermi_level_per_eV_per_atom": 0.4, "mean_states_per_eV_per_atom_in_ranges_from_the_fermi_level": {"−1.5 to 0 eV": 0.35, "−0.3 to 0 eV": 0.37, "0 to 0.3 eV": 0.42, "0 to 1.5 eV": 0.54}, "shares_at_the_fermi_level_percent": {"Mo 4d": 53, "Ta 5d": 28, "C 2p": 14, "the rest": 5}, "states_at_the_fermi_level_per_eV_per_atom_of_its_element": {"Ta 5d": 0.39, "Mo 4d": 0.74, "C 2p": 0.13}}, "structure": {"cell": {"a": 10.274, "b": 3.096, "c": 5.358, "beta": 101.74}, "sites": [["Ta", "4i", 0.3776, 0, 0.129], ["Mo", "4i", 0.1375, 0, 0.3683], ["C", "2a", 0, 0, 0], ["C", "4i", 0.2513, 0, 0.7565]], "relaxed_in": "r²SCAN", "starting_structure": "a calculated one from the Alexandria database"}, "ground_state": {"method": "r²SCAN", "program": "our DFT code", "energy_above_hull_meV_per_atom": 42, "magnetic_order": "none"}, "notes_on_the_results": {"notes": ["Part of Ta 5d lies far down, among the s bands, which pull its lower mark down to −10.6 eV, and can pull its centre too, which comes out at −4.75 eV, so neither is given as a value.", "Within 1.5 eV of the Fermi level the density of states, per eV and atom and averaged over about 0.1 eV, is highest (0.71) at +1.30 eV. Within 1.5 eV of the Fermi level it is lowest (0.29) at −0.40 eV."]}, "run_times": {"this_property": ["Our DFT code, r²SCAN single point with density of states (7 atoms, 1,008 k-points, 6,292-point k-mesh for the density of states): 30 s on 16 vCPUs (AMD EPYC)."]}}